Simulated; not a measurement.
{"material": "amorphous Al₀.₆Mg₀.₄O₁.₁₁N₀.₁₂ on GaN", "family": "amorphous insulators on GaN and silicon carbide", "design": {"channel": "GaN", "host": "Al", "guest": "Mg", "share": 0.4, "nitrogen": 0.1}, "what": "one periodic stack of amorphous Al₀.₆Mg₀.₄O₁.₁₁N₀.₁₂ and GaN(0001), with two interfaces", "formula": "Al36Ga120Mg24H18N128O75", "method": "Quenched from the melt with the learned potential PET-MAD, and partly relaxed in r²SCAN with the channel's inner planes held. The barriers use this stack's line-up, HSE06 edges for the channel, and dielectric-dependent PBE0 edges for the vibrating glass. The channel is two mirrored halves, whose backs are capped with hydrogen and face each other across a gap.", "check_against_measurements": {"summary": "Barriers for holes were compared with 18 photoemission values from three groups, mostly of simple oxides on GaN. A change of insulator within one group's values was 0.63 eV off, against 1.03 eV for predicting no change, but among the metal oxides alone it was hardly better than predicting no change. Barriers for electrons failed the same check (1.6 eV off, no better than no change), and oxynitrides, the interface's own dipole and the other properties are unchecked.", "properties": {"barrier for holes": {"bar": "missed, with an error in a change of 0.63 eV, where 0.5 was allowed and predicting no change gives 1.03", "least_change_taken_as_resolved": "0.65 eV"}}, "failed": {"barrier for electrons": "an error in a change of 1.63 eV, against a bar of 0.50 and 1.60 for predicting no change"}}, "known_limit": "Against 12 measured cases on GaN and SiC, ten of this method's conduction edges were within about 0.8 eV, as often high as low. MgO's was about 3 eV too low, and that of an oxide of Al and Ti 1.5 eV too high. So a change in the barrier for electrons between insulators was no better than predicting none.", "caveats": ["By our own rule, a cell is partly crystallised if its cations' strongest Bragg peak is over half a perfect crystal's. Glassy ones have 0.15 to 0.4 of it, and some lie between.", "The hybrid's gaps of these glasses can miss those of real films by about 2 eV either way. Silica's is 9.9 eV against a measured 8.9 (Afanas'ev and Stesmans, 2000), and MgO's barriers on GaN are 2.3 eV for holes and 0.1 for electrons, against a measured 1.2 and 2.8 (Supardan and colleagues, 2019)."], "against_photoemission": "This very pair wasn't compared. In the check's Al₂O₃ on GaN, the insulator's conduction edge over the channel's valence edge is 0.13 eV above the median of 3 series of measurements (whose values span 0.8 eV), and the barrier for holes is within 0.1 eV of the median of 2 series of measurements (whose values span 0.8 eV). In the check's Al₀.₆₄Ti₀.₃₆O₁.₆₈ on GaN, the insulator's conduction edge over the channel's valence edge is 1.55 eV above one group's measured value, and the barrier for holes is 0.66 eV above one group's measured value. Nitrogen moves the valence edge, and this design may miss by another amount.", "quench_ps": 13.8, "partly_crystallised": false, "strongest_bragg_peak_of_the_cations": 0.231, "barriers_ev": {"electrons": 1.711, "holes": 1.039}, "r2scan_gap_at_one_k_point_ev": 0.76, "largest_force_left_ev_angstrom": 0.042, "structure_from_learned_potential": {"lattice_angstrom": [[9.567, 5.524, 0.0], [-9.567, 5.524, 0.0], [0.0, 0.0, 45.844]], "sites_fractional": [["Ga", 0.0074, 0.5023, 0.6105], ["Ga", 0.1735, 0.8359, 0.6129], ["Ga", 0.0046, 0.0017, 0.6102], ["Ga", 0.1741, 0.336, 0.6115], ["Ga", 0.3433, 0.6651, 0.6143], ["Ga", 0.3394, 0.165, 0.6133], ["Ga", 0.5052, 0.5, 0.6133], ["Ga", 0.6722, 0.8353, 0.6111], ["Ga", 0.5037, 0.9974, 0.6105], ["Ga", 0.6743, 0.3299, 0.6138], ["Ga", 0.8437, 0.671, 0.6127], ["Ga", 0.8398, 0.1639, 0.6099], ["N", 0.1747, 0.6696, 0.5987], ["N", 0.3376, 0.0004, 0.5979], ["N", 0.1739, 0.1684, 0.5985], ["N", 0.3399, 0.4983, 0.5977], ["N", 0.5053, 0.8328, 0.5972], ["N", 0.5073, 0.3324, 0.5997], ["N", 0.6735, 0.6666, 0.5991], ["N", 0.8386, 0.9991, 0.5964], ["N", 0.6729, 0.166, 0.5979], ["N", 0.8369, 0.5003, 0.5991], ["N", 0.0072, 0.8353, 0.5978], ["N", 0.0058, 0.334, 0.5974], ["Ga", 0.1687, 0.6678, 0.5559], ["Ga", 0.3334, 0.0, 0.5554], ["Ga", 0.1681, 0.1674, 0.5555], ["Ga", 0.3344, 0.5004, 0.5555], ["Ga", 0.5001, 0.8327, 0.5552], ["Ga", 0.5009, 0.3333, 0.5563], ["Ga", 0.6673, 0.6663, 0.5559], ["Ga", 0.8335, 0.9995, 0.5544], ["Ga", 0.6672, 0.1669, 0.5552], ["Ga", 0.8332, 0.4998, 0.5558], ["Ga", 0.001, 0.8332, 0.5553], ["Ga", 0.0011, 0.3336, 0.5549], ["N", 0.0, 0.5, 0.5414], ["N", 0.1667, 0.8333, 0.5414], ["N", 0.0, 0.0, 0.5414], ["N", 0.1667, 0.3333, 0.5414], ["N", 0.3333, 0.6667, 0.5414], ["N", 0.3333, 0.1667, 0.5414], ["N", 0.5, 0.5, 0.5414], ["N", 0.6667, 0.8333, 0.5414], ["N", 0.5, 0.0, 0.5414], ["N", 0.6667, 0.3333, 0.5414], ["N", 0.8333, 0.6667, 0.5414], ["N", 0.8333, 0.1667, 0.5414], ["Ga", 0.0, 0.5, 0.4987], ["Ga", 0.1667, 0.8333, 0.4987], ["Ga", 0.0, 0.0, 0.4987], ["Ga", 0.1667, 0.3333, 0.4987], ["Ga", 0.3333, 0.6667, 0.4987], ["Ga", 0.3333, 0.1667, 0.4987], ["Ga", 0.5, 0.5, 0.4987], ["Ga", 0.6667, 0.8333, 0.4987], ["Ga", 0.5, 0.0, 0.4987], ["Ga", 0.6667, 0.3333, 0.4987], ["Ga", 0.8333, 0.6667, 0.4987], ["Ga", 0.8333, 0.1667, 0.4987], ["N", 0.1667, 0.6667, 0.4848], ["N", 0.3333, 1.0, 0.4848], ["N", 0.1667, 0.1667, 0.4848], ["N", 0.3333, 0.5, 0.4848], ["N", 0.5, 0.8333, 0.4848], ["N", 0.5, 0.3333, 0.4848], ["N", 0.6667, 0.6667, 0.4848], ["N", 0.8333, 1.0, 0.4848], ["N", 0.6667, 0.1667, 0.4848], ["N", 0.8333, 0.5, 0.4848], ["N", 0.0, 0.8333, 0.4848], ["N", 1.0, 0.3333, 0.4848], ["Ga", 0.1667, 0.6667, 0.4421], ["Ga", 0.3333, 1.0, 0.4421], ["Ga", 0.1667, 0.1667, 0.4421], ["Ga", 0.3333, 0.5, 0.4421], ["Ga", 0.5, 0.8333, 0.4421], ["Ga", 0.5, 0.3333, 0.4421], ["Ga", 0.6667, 0.6667, 0.4421], ["Ga", 0.8333, 1.0, 0.4421], ["Ga", 0.6667, 0.1667, 0.4421], ["Ga", 0.8333, 0.5, 0.4421], ["Ga", 0.0, 0.8333, 0.4421], ["Ga", 1.0, 0.3333, 0.4421], ["N", 0.0, 0.5, 0.4281], ["N", 0.1667, 0.8333, 0.4281], ["N", 0.0, 0.0, 0.4281], ["N", 0.1667, 0.3333, 0.4281], ["N", 0.3333, 0.6667, 0.4281], ["N", 0.3333, 0.1667, 0.4281], ["N", 0.5, 0.5, 0.4281], ["N", 0.6667, 0.8333, 0.4281], ["N", 0.5, 0.0, 0.4281], ["N", 0.6667, 0.3333, 0.4281], ["N", 0.8333, 0.6667, 0.4281], ["N", 0.8333, 0.1667, 0.4281], ["Ga", 0.0, 0.5, 0.3854], ["Ga", 0.1667, 0.8333, 0.3854], ["Ga", 0.0, 0.0, 0.3854], ["Ga", 0.1667, 0.3333, 0.3854], ["Ga", 0.3333, 0.6667, 0.3854], ["Ga", 0.3333, 0.1667, 0.3854], ["Ga", 0.5, 0.5, 0.3854], ["Ga", 0.6667, 0.8333, 0.3854], ["Ga", 0.5, 0.0, 0.3854], ["Ga", 0.6667, 0.3333, 0.3854], ["Ga", 0.8333, 0.6667, 0.3854], ["Ga", 0.8333, 0.1667, 0.3854], ["N", 0.1667, 0.6667, 0.3715], ["N", 0.3333, 1.0, 0.3715], ["N", 0.1667, 0.1667, 0.3715], ["N", 0.3333, 0.5, 0.3715], ["N", 0.5, 0.8333, 0.3715], ["N", 0.5, 0.3333, 0.3715], ["N", 0.6667, 0.6667, 0.3715], ["N", 0.8333, 1.0, 0.3715], ["N", 0.6667, 0.1667, 0.3715], ["N", 0.8333, 0.5, 0.3715], ["N", 0.0, 0.8333, 0.3715], ["N", 1.0, 0.3333, 0.3715], ["H", 0.3333, 1.0, 0.3492], ["H", 0.1667, 0.1667, 0.3492], ["H", 0.3333, 0.5, 0.3492], ["H", 0.5, 0.8333, 0.3492], ["H", 0.6667, 0.6667, 0.3492], ["H", 0.6667, 0.1667, 0.3492], ["H", 0.8333, 0.5, 0.3492], ["H", 0.0, 0.8333, 0.3492], ["H", 1.0, 0.3333, 0.3492], ["Ga", 0.9875, 0.4912, 0.9994], ["Ga", 0.1585, 0.8297, 0.0007], ["Ga", 0.9906, 0.9972, 1.0], ["Ga", 0.1533, 0.3296, 0.0005], ["Ga", 0.3238, 0.6616, 0.0035], ["Ga", 0.3283, 0.1679, 0.0027], ["Ga", 0.4888, 0.5008, 0.0037], ["Ga", 0.6611, 0.8313, 0.001], ["Ga", 0.4903, 0.9959, 0.9982], ["Ga", 0.6581, 0.3409, 0.0004], ["Ga", 0.8276, 0.6671, 0.9998], ["Ga", 0.8151, 0.1661, 0.9992], ["N", 0.1551, 0.6605, 0.0139], ["N", 0.3265, 0.9979, 0.0134], ["N", 0.1579, 0.1636, 0.0137], ["N", 0.3201, 0.4941, 0.0158], ["N", 0.4949, 0.8331, 0.0139], ["N", 0.4913, 0.3356, 0.0158], ["N", 0.6608, 0.6658, 0.0144], ["N", 0.8248, 0.0012, 0.0129], ["N", 0.6495, 0.1672, 0.0143], ["N", 0.8293, 0.503, 0.0142], ["N", 0.9937, 0.8327, 0.014], ["N", 0.9862, 0.326, 0.0145], ["Ga", 0.1641, 0.6653, 0.0568], ["Ga", 0.3334, 0.9996, 0.0566], ["Ga", 0.1653, 0.1664, 0.0567], ["Ga", 0.3313, 0.4986, 0.0579], ["Ga", 0.5002, 0.8345, 0.0569], ["Ga", 0.4999, 0.3334, 0.0577], ["Ga", 0.6669, 0.667, 0.0572], ["Ga", 0.8327, 0.0011, 0.0563], ["Ga", 0.6643, 0.1666, 0.0565], ["Ga", 0.8334, 0.5005, 0.0566], ["Ga", 0.9993, 0.8333, 0.0567], ["Ga", 0.998, 0.3324, 0.0567], ["N", 0.0, 0.5, 0.0706], ["N", 0.1667, 0.8333, 0.0706], ["N", 0.0, 0.0, 0.0706], ["N", 0.1667, 0.3333, 0.0706], ["N", 0.3333, 0.6667, 0.0706], ["N", 0.3333, 0.1667, 0.0706], ["N", 0.5, 0.5, 0.0706], ["N", 0.6667, 0.8333, 0.0706], ["N", 0.5, 0.0, 0.0706], ["N", 0.6667, 0.3333, 0.0706], ["N", 0.8333, 0.6667, 0.0706], ["N", 0.8333, 0.1667, 0.0706], ["Ga", 0.0, 0.5, 0.1133], ["Ga", 0.1667, 0.8333, 0.1133], ["Ga", 0.0, 0.0, 0.1133], ["Ga", 0.1667, 0.3333, 0.1133], ["Ga", 0.3333, 0.6667, 0.1133], ["Ga", 0.3333, 0.1667, 0.1133], ["Ga", 0.5, 0.5, 0.1133], ["Ga", 0.6667, 0.8333, 0.1133], ["Ga", 0.5, 0.0, 0.1133], ["Ga", 0.6667, 0.3333, 0.1133], ["Ga", 0.8333, 0.6667, 0.1133], ["Ga", 0.8333, 0.1667, 0.1133], ["N", 0.1667, 0.6667, 0.1273], ["N", 0.3333, 1.0, 0.1273], ["N", 0.1667, 0.1667, 0.1273], ["N", 0.3333, 0.5, 0.1273], ["N", 0.5, 0.8333, 0.1273], ["N", 0.5, 0.3333, 0.1273], ["N", 0.6667, 0.6667, 0.1273], ["N", 0.8333, 1.0, 0.1273], ["N", 0.6667, 0.1667, 0.1273], ["N", 0.8333, 0.5, 0.1273], ["N", 0.0, 0.8333, 0.1273], ["N", 1.0, 0.3333, 0.1273], ["Ga", 0.1667, 0.6667, 0.17], ["Ga", 0.3333, 1.0, 0.17], ["Ga", 0.1667, 0.1667, 0.17], ["Ga", 0.3333, 0.5, 0.17], ["Ga", 0.5, 0.8333, 0.17], ["Ga", 0.5, 0.3333, 0.17], ["Ga", 0.6667, 0.6667, 0.17], ["Ga", 0.8333, 1.0, 0.17], ["Ga", 0.6667, 0.1667, 0.17], ["Ga", 0.8333, 0.5, 0.17], ["Ga", 0.0, 0.8333, 0.17], ["Ga", 1.0, 0.3333, 0.17], ["N", 0.0, 0.5, 0.1839], ["N", 0.1667, 0.8333, 0.1839], ["N", 0.0, 0.0, 0.1839], ["N", 0.1667, 0.3333, 0.1839], ["N", 0.3333, 0.6667, 0.1839], ["N", 0.3333, 0.1667, 0.1839], ["N", 0.5, 0.5, 0.1839], ["N", 0.6667, 0.8333, 0.1839], ["N", 0.5, 0.0, 0.1839], ["N", 0.6667, 0.3333, 0.1839], ["N", 0.8333, 0.6667, 0.1839], ["N", 0.8333, 0.1667, 0.1839], ["Ga", 0.0, 0.5, 0.2266], ["Ga", 0.1667, 0.8333, 0.2266], ["Ga", 0.0, 0.0, 0.2266], ["Ga", 0.1667, 0.3333, 0.2266], ["Ga", 0.3333, 0.6667, 0.2266], ["Ga", 0.3333, 0.1667, 0.2266], ["Ga", 0.5, 0.5, 0.2266], ["Ga", 0.6667, 0.8333, 0.2266], ["Ga", 0.5, 0.0, 0.2266], ["Ga", 0.6667, 0.3333, 0.2266], ["Ga", 0.8333, 0.6667, 0.2266], ["Ga", 0.8333, 0.1667, 0.2266], ["N", 0.1667, 0.6667, 0.2406], ["N", 0.3333, 1.0, 0.2406], ["N", 0.1667, 0.1667, 0.2406], ["N", 0.3333, 0.5, 0.2406], ["N", 0.5, 0.8333, 0.2406], ["N", 0.5, 0.3333, 0.2406], ["N", 0.6667, 0.6667, 0.2406], ["N", 0.8333, 1.0, 0.2406], ["N", 0.6667, 0.1667, 0.2406], ["N", 0.8333, 0.5, 0.2406], ["N", 0.0, 0.8333, 0.2406], ["N", 1.0, 0.3333, 0.2406], ["H", 0.3333, 1.0, 0.2628], ["H", 0.1667, 0.1667, 0.2628], ["H", 0.3333, 0.5, 0.2628], ["H", 0.5, 0.8333, 0.2628], ["H", 0.6667, 0.6667, 0.2628], ["H", 0.6667, 0.1667, 0.2628], ["H", 0.8333, 0.5, 0.2628], ["H", 0.0, 0.8333, 0.2628], ["H", 1.0, 0.3333, 0.2628], ["O", 0.7923, 0.7933, 0.8587], ["Al", 0.0787, 0.4986, 0.7175], ["Mg", 0.1562, 0.1582, 0.9434], ["N", 0.6978, 0.0499, 0.6969], ["O", 0.5191, 0.3726, 0.7474], ["Al", 0.8639, 0.165, 0.7156], ["Al", 0.3957, 0.5434, 0.7944], ["Al", 0.4006, 0.686, 0.8818], ["Mg", 0.3754, 0.7973, 0.8299], ["O", 0.8733, 0.6889, 0.6539], ["O", 0.7992, 0.9611, 0.9132], ["O", 0.9529, 0.3385, 0.7001], ["O", 0.2473, 0.651, 0.8632], ["Mg", 0.212, 0.6896, 0.6731], ["N", 0.3733, 0.1542, 0.8623], ["Al", 0.936, 0.1282, 0.8987], ["O", 0.8502, 0.2608, 0.8132], ["Al", 0.5924, 0.8564, 0.7869], ["Al", 0.5481, 0.2509, 0.8803], ["O", 0.9701, 0.4596, 0.8634], ["O", 0.56, 0.8336, 0.749], ["N", 0.1224, 0.8036, 0.7623], ["Al", 0.8413, 0.9933, 0.6717], ["O", 0.1729, 0.8171, 0.9608], ["Mg", 0.6422, 0.9846, 0.9362], ["Al", 0.951, 0.7868, 0.767], ["O", 0.5237, 0.8166, 0.8607], ["O", 0.6381, 0.5978, 0.9164], ["O", 0.7445, 0.3736, 0.7552], ["Al", 0.1119, 0.8476, 0.927], ["O", 0.2097, 0.2003, 0.7475], ["O", 0.3671, 0.499, 0.7568], ["Al", 0.2478, 0.0109, 0.8377], ["O", 0.4678, 0.5032, 0.9621], ["O", 0.5851, 0.2851, 0.8063], ["Al", 0.3238, 0.0083, 0.6784], ["O", 0.8292, 0.6924, 0.9591], ["O", 0.9187, 0.7642, 0.8057], ["O", 0.1718, 0.849, 0.6541], ["Mg", 0.8659, 0.5178, 0.6752], ["O", 0.7, 0.4984, 0.6983], ["Al", 0.7529, 0.3004, 0.9408], ["Al", 0.0811, 0.0552, 0.726], ["Mg", 0.825, 0.4141, 0.8316], ["Mg", 0.8278, 0.3174, 0.8856], ["O", 0.4508, 0.95, 0.9557], ["O", 0.3424, 0.8675, 0.7006], ["O", 0.2481, 0.5507, 0.7046], ["O", 0.7427, 0.1514, 0.9619], ["O", 0.0446, 0.6264, 0.7015], ["O", 0.3753, 0.3896, 0.8114], ["Al", 0.9484, 0.8207, 0.8725], ["O", 0.8433, 0.8461, 0.6937], ["O", 0.4477, 0.7544, 0.9182], ["O", 0.4943, 0.1459, 0.6952], ["O", 0.8658, 0.1097, 0.8631], ["O", 0.5578, 0.6902, 0.8018], ["Mg", 0.1585, 0.8155, 0.7204], ["O", 0.3356, 0.6565, 0.9635], ["Al", 0.0048, 0.8621, 0.6718], ["O", 0.3456, 0.1991, 0.9619], ["Mg", 0.7176, 0.9098, 0.8689], ["O", 0.527, 0.9466, 0.8067], ["N", 0.3619, 0.6634, 0.6539], ["Al", 0.0034, 0.3301, 0.6629], ["O", 0.2291, 0.0242, 0.9182], ["O", 0.6025, 0.1773, 0.914], ["O", 0.9847, 0.987, 0.9593], ["O", 0.8671, 0.1605, 0.7537], ["Al", 0.5254, 0.4823, 0.8886], ["Mg", 0.1403, 0.6399, 0.7783], ["O", 0.335, 0.1566, 0.6541], ["N", 0.2288, 0.8542, 0.8225], ["Mg", 0.3, 0.9657, 0.782], ["O", 0.8683, 0.1629, 0.6506], ["Mg", 0.1288, 0.512, 0.8322], ["Al", 0.9629, 0.2114, 0.8322], ["Al", 0.4917, 0.6621, 0.9455], ["Mg", 0.2174, 0.2267, 0.7905], ["O", 0.9005, 0.2511, 0.9169], ["O", 0.5375, 0.671, 0.7001], ["Al", 0.1933, 0.3841, 0.8839], ["Mg", 0.7096, 0.7858, 0.7279], ["O", 0.5045, 0.0002, 0.6508], ["Mg", 0.6879, 0.6645, 0.6735], ["O", 0.9564, 0.9532, 0.7545], ["O", 0.6941, 0.8558, 0.6512], ["O", 0.9498, 0.8178, 0.9122], ["O", 0.0617, 0.4772, 0.7544], ["N", 0.6524, 0.38, 0.9601], ["Al", 0.4844, 0.3612, 0.9485], ["O", 0.1604, 0.3329, 0.653], ["O", 0.9902, 0.1191, 0.7021], ["O", 0.2821, 0.6115, 0.8033], ["O", 0.0059, 0.7041, 0.8631], ["O", 0.9976, 0.5603, 0.8103], ["O", 0.465, 0.3243, 0.9106], ["O", 0.6876, 0.3129, 0.6549], ["Al", 0.9057, 0.056, 0.7766], ["O", 0.57, 0.4153, 0.8589], ["O", 0.0289, 0.1586, 0.803], ["O", 0.7834, 0.6686, 0.7498], ["Al", 0.7519, 0.5445, 0.935], ["Mg", 0.516, 0.3362, 0.6784], ["O", 0.0993, 0.9817, 0.8615], ["Al", 0.0467, 0.3809, 0.9381], ["O", 0.1298, 0.3122, 0.9605], ["Al", 0.358, 0.3596, 0.7357], ["O", 0.9989, 0.0011, 0.6512], ["O", 0.5121, 0.5016, 0.6539], ["Al", 0.7031, 0.4931, 0.7365], ["N", 0.1305, 0.207, 0.901], ["Al", 0.6277, 0.1433, 0.6728], ["Al", 0.091, 0.6123, 0.8829], ["O", 0.6557, 0.8125, 0.9588], ["Al", 0.4489, 0.2921, 0.8278], ["O", 0.7694, 0.9336, 0.7972], ["Al", 0.5666, 0.2616, 0.7671], ["O", 0.4745, 0.0849, 0.7593], ["Mg", 0.525, 0.8422, 0.6712], ["O", 0.0053, 0.4836, 0.651], ["O", 0.9514, 0.4358, 0.9604], ["O", 0.3504, 0.3644, 0.6972], ["Al", 0.3084, 0.7755, 0.9415], ["O", 0.6789, 0.2482, 0.8579], ["Mg", 0.6366, 0.1381, 0.8206], ["Mg", 0.1834, 0.1823, 0.6728], ["O", 0.1448, 0.4839, 0.9082], ["Mg", 0.5161, 0.0019, 0.7255], ["Mg", 0.7488, 0.7616, 0.817], ["Al", 0.38, 0.5327, 0.6773], ["O", 0.2995, 0.1245, 0.8069], ["Mg", 0.4086, 0.6577, 0.7313], ["Al", 0.0426, 0.7295, 0.8233], ["N", 0.1497, 0.9798, 0.6993], ["O", 0.8106, 0.4501, 0.9141], ["Mg", 0.4193, 0.0941, 0.935], ["O", 0.122, 0.3439, 0.8484], ["Mg", 0.8897, 0.3375, 0.7714], ["Al", 0.8387, 0.8508, 0.9387], ["O", 0.3832, 0.513, 0.8847], ["O", 0.1787, 0.743, 0.9121], ["Al", 0.2197, 0.1145, 0.8859]]}, "structure_after_r2scan": {"lattice_angstrom": [[9.567, 5.524, 0.0], [-9.567, 5.524, 0.0], [0.0, 0.0, 45.844]], "sites_fractional": [["Ga", 0.0089, 0.503, 0.6104], ["Ga", 0.1753, 0.8372, 0.6128], ["Ga", 0.0061, 0.0024, 0.6101], ["Ga", 0.1756, 0.3367, 0.6113], ["Ga", 0.3457, 0.6663, 0.6142], ["Ga", 0.341, 0.1661, 0.6131], ["Ga", 0.5071, 0.5014, 0.6133], ["Ga", 0.6739, 0.8368, 0.6111], ["Ga", 0.5057, 0.999, 0.6104], ["Ga", 0.6759, 0.3308, 0.6136], ["Ga", 0.8456, 0.6723, 0.6125], ["Ga", 0.8419, 0.1651, 0.6099], ["N", 0.1761, 0.6707, 0.5987], ["N", 0.3396, 0.0016, 0.5978], ["N", 0.1752, 0.1691, 0.5983], ["N", 0.3416, 0.4989, 0.5976], ["N", 0.5074, 0.8345, 0.5971], ["N", 0.509, 0.3336, 0.5995], ["N", 0.6754, 0.6682, 0.599], ["N", 0.8404, 0.0003, 0.5963], ["N", 0.6751, 0.1672, 0.5978], ["N", 0.8385, 0.5015, 0.5989], ["N", 0.0089, 0.8364, 0.5977], ["N", 0.0076, 0.3349, 0.5971], ["Ga", 0.1689, 0.6681, 0.5561], ["Ga", 0.3336, 0.0001, 0.5555], ["Ga", 0.1683, 0.1675, 0.5556], ["Ga", 0.3346, 0.5004, 0.5556], ["Ga", 0.5004, 0.8329, 0.5553], ["Ga", 0.5011, 0.3335, 0.5564], ["Ga", 0.6675, 0.6665, 0.5561], ["Ga", 0.8336, 0.9996, 0.5546], ["Ga", 0.6674, 0.1669, 0.5554], ["Ga", 0.8333, 0.5, 0.5559], ["Ga", 0.0012, 0.8333, 0.5554], ["Ga", 0.0012, 0.3336, 0.5549], ["N", 0.0, 0.5, 0.5414], ["N", 0.1667, 0.8333, 0.5414], ["N", 0.0, 0.0, 0.5414], ["N", 0.1667, 0.3333, 0.5414], ["N", 0.3333, 0.6667, 0.5414], ["N", 0.3333, 0.1667, 0.5414], ["N", 0.5, 0.5, 0.5414], ["N", 0.6667, 0.8333, 0.5414], ["N", 0.5, 0.0, 0.5414], ["N", 0.6667, 0.3333, 0.5414], ["N", 0.8333, 0.6667, 0.5414], ["N", 0.8333, 0.1667, 0.5414], ["Ga", 0.0, 0.5, 0.4987], ["Ga", 0.1667, 0.8333, 0.4987], ["Ga", 0.0, 0.0, 0.4987], ["Ga", 0.1667, 0.3333, 0.4987], ["Ga", 0.3333, 0.6667, 0.4987], ["Ga", 0.3333, 0.1667, 0.4987], ["Ga", 0.5, 0.5, 0.4987], ["Ga", 0.6667, 0.8333, 0.4987], ["Ga", 0.5, 0.0, 0.4987], ["Ga", 0.6667, 0.3333, 0.4987], ["Ga", 0.8333, 0.6667, 0.4987], ["Ga", 0.8333, 0.1667, 0.4987], ["N", 0.1667, 0.6667, 0.4848], ["N", 0.3333, 1.0, 0.4848], ["N", 0.1667, 0.1667, 0.4848], ["N", 0.3333, 0.5, 0.4848], ["N", 0.5, 0.8333, 0.4848], ["N", 0.5, 0.3333, 0.4848], ["N", 0.6667, 0.6667, 0.4848], ["N", 0.8333, 1.0, 0.4848], ["N", 0.6667, 0.1667, 0.4848], ["N", 0.8333, 0.5, 0.4848], ["N", 0.0, 0.8333, 0.4848], ["N", 1.0, 0.3333, 0.4848], ["Ga", 0.1667, 0.6667, 0.4421], ["Ga", 0.3333, 1.0, 0.4421], ["Ga", 0.1667, 0.1667, 0.4421], ["Ga", 0.3333, 0.5, 0.4421], ["Ga", 0.5, 0.8333, 0.4421], ["Ga", 0.5, 0.3333, 0.4421], ["Ga", 0.6667, 0.6667, 0.4421], ["Ga", 0.8333, 1.0, 0.4421], ["Ga", 0.6667, 0.1667, 0.4421], ["Ga", 0.8333, 0.5, 0.4421], ["Ga", 0.0, 0.8333, 0.4421], ["Ga", 1.0, 0.3333, 0.4421], ["N", 0.0, 0.5, 0.4281], ["N", 0.1667, 0.8333, 0.4281], ["N", 0.0, 0.0, 0.4281], ["N", 0.1667, 0.3333, 0.4281], ["N", 0.3333, 0.6667, 0.4281], ["N", 0.3333, 0.1667, 0.4281], ["N", 0.5, 0.5, 0.4281], ["N", 0.6667, 0.8333, 0.4281], ["N", 0.5, 0.0, 0.4281], ["N", 0.6667, 0.3333, 0.4281], ["N", 0.8333, 0.6667, 0.4281], ["N", 0.8333, 0.1667, 0.4281], ["Ga", 0.0, 0.5, 0.3854], ["Ga", 0.1667, 0.8333, 0.3854], ["Ga", 0.0, 0.0, 0.3854], ["Ga", 0.1667, 0.3333, 0.3854], ["Ga", 0.3333, 0.6667, 0.3854], ["Ga", 0.3333, 0.1667, 0.3854], ["Ga", 0.5, 0.5, 0.3854], ["Ga", 0.6667, 0.8333, 0.3854], ["Ga", 0.5, 0.0, 0.3854], ["Ga", 0.6667, 0.3333, 0.3854], ["Ga", 0.8333, 0.6667, 0.3854], ["Ga", 0.8333, 0.1667, 0.3854], ["N", 0.1667, 0.6667, 0.3715], ["N", 0.3333, 1.0, 0.3715], ["N", 0.1667, 0.1667, 0.3715], ["N", 0.3333, 0.5, 0.3715], ["N", 0.5, 0.8333, 0.3715], ["N", 0.5, 0.3333, 0.3715], ["N", 0.6667, 0.6667, 0.3715], ["N", 0.8333, 1.0, 0.3715], ["N", 0.6667, 0.1667, 0.3715], ["N", 0.8333, 0.5, 0.3715], ["N", 0.0, 0.8333, 0.3715], ["N", 1.0, 0.3333, 0.3715], ["H", 0.3333, 1.0, 0.3492], ["H", 0.1667, 0.1667, 0.3492], ["H", 0.3333, 0.5, 0.3492], ["H", 0.5, 0.8333, 0.3492], ["H", 0.6667, 0.6667, 0.3492], ["H", 0.6667, 0.1667, 0.3492], ["H", 0.8333, 0.5, 0.3492], ["H", 0.0, 0.8333, 0.3492], ["H", 1.0, 0.3333, 0.3492], ["Ga", 0.989, 0.4913, 0.999], ["Ga", 0.1593, 0.8298, 0.0003], ["Ga", 0.9919, 0.9976, 0.9995], ["Ga", 0.1545, 0.3296, 0.0001], ["Ga", 0.3248, 0.6623, 0.0033], ["Ga", 0.3302, 0.1688, 0.0023], ["Ga", 0.4899, 0.5012, 0.0031], ["Ga", 0.6619, 0.8319, 0.0003], ["Ga", 0.4915, 0.9962, 0.9976], ["Ga", 0.66, 0.3415, 0.9998], ["Ga", 0.8288, 0.6674, 0.9994], ["Ga", 0.8165, 0.1663, 0.9988], ["N", 0.1563, 0.661, 0.0139], ["N", 0.3277, 0.9983, 0.0132], ["N", 0.1594, 0.1639, 0.0136], ["N", 0.3214, 0.4947, 0.0156], ["N", 0.4961, 0.8339, 0.0137], ["N", 0.4932, 0.3367, 0.0156], ["N", 0.6618, 0.6664, 0.0142], ["N", 0.8258, 0.0012, 0.0128], ["N", 0.6508, 0.1674, 0.014], ["N", 0.8309, 0.5035, 0.014], ["N", 0.9948, 0.8331, 0.0138], ["N", 0.9876, 0.3262, 0.0144], ["Ga", 0.1641, 0.6652, 0.0566], ["Ga", 0.3336, 0.9997, 0.0563], ["Ga", 0.1653, 0.1664, 0.0565], ["Ga", 0.3313, 0.4986, 0.0576], ["Ga", 0.5004, 0.8348, 0.0566], ["Ga", 0.5001, 0.3337, 0.0575], ["Ga", 0.667, 0.667, 0.0569], ["Ga", 0.8327, 0.001, 0.056], ["Ga", 0.6642, 0.1667, 0.0562], ["Ga", 0.8335, 0.5007, 0.0564], ["Ga", 0.9993, 0.8333, 0.0564], ["Ga", 0.9981, 0.3323, 0.0565], ["N", 0.0, 0.5, 0.0706], ["N", 0.1667, 0.8333, 0.0706], ["N", 0.0, 0.0, 0.0706], ["N", 0.1667, 0.3333, 0.0706], ["N", 0.3333, 0.6667, 0.0706], ["N", 0.3333, 0.1667, 0.0706], ["N", 0.5, 0.5, 0.0706], ["N", 0.6667, 0.8333, 0.0706], ["N", 0.5, 0.0, 0.0706], ["N", 0.6667, 0.3333, 0.0706], ["N", 0.8333, 0.6667, 0.0706], ["N", 0.8333, 0.1667, 0.0706], ["Ga", 0.0, 0.5, 0.1133], ["Ga", 0.1667, 0.8333, 0.1133], ["Ga", 0.0, 0.0, 0.1133], ["Ga", 0.1667, 0.3333, 0.1133], ["Ga", 0.3333, 0.6667, 0.1133], ["Ga", 0.3333, 0.1667, 0.1133], ["Ga", 0.5, 0.5, 0.1133], ["Ga", 0.6667, 0.8333, 0.1133], ["Ga", 0.5, 0.0, 0.1133], ["Ga", 0.6667, 0.3333, 0.1133], ["Ga", 0.8333, 0.6667, 0.1133], ["Ga", 0.8333, 0.1667, 0.1133], ["N", 0.1667, 0.6667, 0.1273], ["N", 0.3333, 1.0, 0.1273], ["N", 0.1667, 0.1667, 0.1273], ["N", 0.3333, 0.5, 0.1273], ["N", 0.5, 0.8333, 0.1273], ["N", 0.5, 0.3333, 0.1273], ["N", 0.6667, 0.6667, 0.1273], ["N", 0.8333, 1.0, 0.1273], ["N", 0.6667, 0.1667, 0.1273], ["N", 0.8333, 0.5, 0.1273], ["N", 0.0, 0.8333, 0.1273], ["N", 1.0, 0.3333, 0.1273], ["Ga", 0.1667, 0.6667, 0.17], ["Ga", 0.3333, 1.0, 0.17], ["Ga", 0.1667, 0.1667, 0.17], ["Ga", 0.3333, 0.5, 0.17], ["Ga", 0.5, 0.8333, 0.17], ["Ga", 0.5, 0.3333, 0.17], ["Ga", 0.6667, 0.6667, 0.17], ["Ga", 0.8333, 1.0, 0.17], ["Ga", 0.6667, 0.1667, 0.17], ["Ga", 0.8333, 0.5, 0.17], ["Ga", 0.0, 0.8333, 0.17], ["Ga", 1.0, 0.3333, 0.17], ["N", 0.0, 0.5, 0.1839], ["N", 0.1667, 0.8333, 0.1839], ["N", 0.0, 0.0, 0.1839], ["N", 0.1667, 0.3333, 0.1839], ["N", 0.3333, 0.6667, 0.1839], ["N", 0.3333, 0.1667, 0.1839], ["N", 0.5, 0.5, 0.1839], ["N", 0.6667, 0.8333, 0.1839], ["N", 0.5, 0.0, 0.1839], ["N", 0.6667, 0.3333, 0.1839], ["N", 0.8333, 0.6667, 0.1839], ["N", 0.8333, 0.1667, 0.1839], ["Ga", 0.0, 0.5, 0.2266], ["Ga", 0.1667, 0.8333, 0.2266], ["Ga", 0.0, 0.0, 0.2266], ["Ga", 0.1667, 0.3333, 0.2266], ["Ga", 0.3333, 0.6667, 0.2266], ["Ga", 0.3333, 0.1667, 0.2266], ["Ga", 0.5, 0.5, 0.2266], ["Ga", 0.6667, 0.8333, 0.2266], ["Ga", 0.5, 0.0, 0.2266], ["Ga", 0.6667, 0.3333, 0.2266], ["Ga", 0.8333, 0.6667, 0.2266], ["Ga", 0.8333, 0.1667, 0.2266], ["N", 0.1667, 0.6667, 0.2406], ["N", 0.3333, 1.0, 0.2406], ["N", 0.1667, 0.1667, 0.2406], ["N", 0.3333, 0.5, 0.2406], ["N", 0.5, 0.8333, 0.2406], ["N", 0.5, 0.3333, 0.2406], ["N", 0.6667, 0.6667, 0.2406], ["N", 0.8333, 1.0, 0.2406], ["N", 0.6667, 0.1667, 0.2406], ["N", 0.8333, 0.5, 0.2406], ["N", 0.0, 0.8333, 0.2406], ["N", 1.0, 0.3333, 0.2406], ["H", 0.3333, 1.0, 0.2628], ["H", 0.1667, 0.1667, 0.2628], ["H", 0.3333, 0.5, 0.2628], ["H", 0.5, 0.8333, 0.2628], ["H", 0.6667, 0.6667, 0.2628], ["H", 0.6667, 0.1667, 0.2628], ["H", 0.8333, 0.5, 0.2628], ["H", 0.0, 0.8333, 0.2628], ["H", 1.0, 0.3333, 0.2628], ["O", 0.7961, 0.7924, 0.8581], ["Al", 0.0842, 0.5013, 0.7174], ["Mg", 0.1597, 0.1576, 0.9429], ["N", 0.7023, 0.0537, 0.6964], ["O", 0.5238, 0.3738, 0.7468], ["Al", 0.8681, 0.1673, 0.7155], ["Al", 0.4004, 0.5436, 0.7943], ["Al", 0.4045, 0.6851, 0.8815], ["Mg", 0.379, 0.7972, 0.8299], ["O", 0.8773, 0.691, 0.6535], ["O", 0.8023, 0.96, 0.9129], ["O", 0.9588, 0.3408, 0.6999], ["O", 0.2511, 0.6498, 0.8631], ["Mg", 0.2188, 0.6931, 0.6732], ["N", 0.3759, 0.1532, 0.8621], ["Al", 0.9395, 0.1275, 0.8986], ["O", 0.8559, 0.2611, 0.813], ["Al", 0.5964, 0.8573, 0.7868], ["Al", 0.5507, 0.2488, 0.8797], ["O", 0.9746, 0.4583, 0.8632], ["O", 0.5656, 0.8369, 0.7487], ["N", 0.1287, 0.8058, 0.7618], ["Al", 0.846, 0.9958, 0.6717], ["O", 0.1739, 0.8153, 0.9606], ["Mg", 0.6446, 0.9863, 0.9353], ["Al", 0.9573, 0.7884, 0.7667], ["O", 0.5278, 0.8158, 0.8606], ["O", 0.6439, 0.5956, 0.9158], ["O", 0.7484, 0.3729, 0.7543], ["Al", 0.1148, 0.8472, 0.9267], ["O", 0.2144, 0.2028, 0.7471], ["O", 0.3725, 0.5011, 0.7565], ["Al", 0.2517, 0.0099, 0.8375], ["O", 0.4706, 0.5046, 0.9616], ["O", 0.5902, 0.2863, 0.8059], ["Al", 0.3264, 0.011, 0.6782], ["O", 0.8313, 0.6919, 0.9588], ["O", 0.9236, 0.7645, 0.8052], ["O", 0.1755, 0.8524, 0.6537], ["Mg", 0.871, 0.5206, 0.6752], ["O", 0.7048, 0.5005, 0.6981], ["Al", 0.7559, 0.299, 0.9401], ["Al", 0.0857, 0.0571, 0.7261], ["Mg", 0.8293, 0.4144, 0.8316], ["Mg", 0.8315, 0.3144, 0.8851], ["O", 0.4525, 0.9507, 0.9553], ["O", 0.3474, 0.8709, 0.6999], ["O", 0.2537, 0.5548, 0.7044], ["O", 0.7446, 0.1505, 0.9616], ["O", 0.0502, 0.6288, 0.7011], ["O", 0.3807, 0.3899, 0.811], ["Al", 0.9515, 0.8192, 0.8721], ["O", 0.8465, 0.8476, 0.6933], ["O", 0.4492, 0.7545, 0.9179], ["O", 0.4964, 0.1488, 0.6947], ["O", 0.8699, 0.1104, 0.863], ["O", 0.5628, 0.6909, 0.801], ["Mg", 0.1642, 0.8187, 0.72], ["O", 0.3371, 0.6574, 0.9634], ["Al", 0.0083, 0.8642, 0.6718], ["O", 0.3496, 0.2009, 0.9618], ["Mg", 0.7219, 0.9091, 0.8682], ["O", 0.5295, 0.9461, 0.8064], ["N", 0.3679, 0.6662, 0.6536], ["Al", 0.0072, 0.3315, 0.6629], ["O", 0.2315, 0.0241, 0.9182], ["O", 0.6065, 0.175, 0.9136], ["O", 0.9868, 0.9866, 0.9589], ["O", 0.8723, 0.1619, 0.7536], ["Al", 0.5295, 0.481, 0.8883], ["Mg", 0.1449, 0.6414, 0.7783], ["O", 0.3378, 0.159, 0.6536], ["N", 0.2326, 0.8531, 0.8223], ["Mg", 0.306, 0.9654, 0.7821], ["O", 0.8747, 0.1645, 0.6501], ["Mg", 0.133, 0.512, 0.8319], ["Al", 0.9682, 0.2116, 0.8321], ["Al", 0.4921, 0.6632, 0.9454], ["Mg", 0.2225, 0.2262, 0.7904], ["O", 0.9033, 0.2498, 0.9169], ["O", 0.5428, 0.6738, 0.6999], ["Al", 0.1969, 0.3842, 0.8838], ["Mg", 0.7164, 0.7892, 0.7281], ["O", 0.5086, 0.0031, 0.6505], ["Mg", 0.6926, 0.6662, 0.6738], ["O", 0.9603, 0.9541, 0.7542], ["O", 0.6984, 0.8592, 0.6509], ["O", 0.953, 0.8177, 0.9119], ["O", 0.0662, 0.4791, 0.7542], ["N", 0.6555, 0.3794, 0.9595], ["Al", 0.4882, 0.363, 0.948], ["O", 0.1634, 0.3339, 0.6525], ["O", 0.9935, 0.1199, 0.7018], ["O", 0.2866, 0.6112, 0.8031], ["O", 0.0081, 0.702, 0.8628], ["O", 0.0015, 0.5602, 0.8101], ["O", 0.4688, 0.323, 0.9105], ["O", 0.69, 0.3139, 0.6544], ["Al", 0.9102, 0.0569, 0.7765], ["O", 0.5739, 0.414, 0.8586], ["O", 0.0337, 0.1585, 0.8028], ["O", 0.7901, 0.6702, 0.7493], ["Al", 0.7578, 0.5443, 0.9344], ["Mg", 0.5198, 0.3385, 0.6784], ["O", 0.1021, 0.9802, 0.8612], ["Al", 0.0497, 0.3802, 0.9379], ["O", 0.1319, 0.3107, 0.9602], ["Al", 0.3627, 0.3618, 0.7355], ["O", 0.0017, 0.0017, 0.6508], ["O", 0.5172, 0.5042, 0.6536], ["Al", 0.7079, 0.4944, 0.7363], ["N", 0.1335, 0.2064, 0.9006], ["Al", 0.6297, 0.1456, 0.6729], ["Al", 0.0944, 0.6117, 0.8826], ["O", 0.6567, 0.8129, 0.9584], ["Al", 0.4524, 0.2909, 0.8276], ["O", 0.7733, 0.9348, 0.7969], ["Al", 0.571, 0.2632, 0.7669], ["O", 0.4791, 0.0867, 0.7589], ["Mg", 0.5301, 0.8457, 0.6715], ["O", 0.0067, 0.483, 0.6505], ["O", 0.9548, 0.4353, 0.9602], ["O", 0.3553, 0.3675, 0.697], ["Al", 0.31, 0.7754, 0.9411], ["O", 0.6817, 0.2461, 0.8576], ["Mg", 0.6407, 0.1378, 0.8202], ["Mg", 0.187, 0.1848, 0.673], ["O", 0.1485, 0.4831, 0.9083], ["Mg", 0.5218, 0.0041, 0.7256], ["Mg", 0.7537, 0.7622, 0.8163], ["Al", 0.3865, 0.5367, 0.6774], ["O", 0.3052, 0.1245, 0.8068], ["Mg", 0.414, 0.6603, 0.7314], ["Al", 0.0463, 0.7293, 0.8231], ["N", 0.154, 0.9829, 0.6989], ["O", 0.8152, 0.4486, 0.9136], ["Mg", 0.423, 0.0963, 0.9343], ["O", 0.1274, 0.3444, 0.8481], ["Mg", 0.8949, 0.3395, 0.7713], ["Al", 0.8415, 0.85, 0.9382], ["O", 0.3873, 0.5123, 0.8846], ["O", 0.1823, 0.7437, 0.9116], ["Al", 0.2221, 0.1133, 0.8855]]}, "definitions": "The barrier for holes is the channel's valence edge less the insulator's, and that for electrons is the insulator's conduction edge less the channel's. By our own rule, the glass's valence edge passes over one filled level for every 20 anions, which in oxides usually puts it 0.2 to 0.7 eV under the highest, and with nitrogen can put it further. Its conduction edge passes over up to as many empty levels that are spread over fewer than ten atoms.", "run_times": ["r²SCAN and HSE06 on the channel's crystal (4 atoms): 11 s on 16 vCPUs (Intel Xeon).", "melt, quench and vibrations of the glass with PET-MAD, 6 runs (130 atoms): 2,244 to 2,586 s each on 4 vCPUs (AMD EPYC).", "r²SCAN relaxation of the glass in the DFT code, 6 runs (130 atoms): 217 to 1,119 s each on 16 vCPUs (Intel Xeon).", "levels of the glass in the DFT code, once with HSE06 and twice with dielectric-dependent PBE0, 6 runs (130 atoms): 269 to 366 s each on 16 vCPUs (Intel Xeon).", "melt and quench of the insulator on the channel with PET-MAD, 10 runs (311 atoms): 1,454 to 2,115 s each on 16 vCPUs (AMD EPYC).", "r²SCAN relaxation of the stack in the DFT code, 10 runs (401 atoms): 315 to 1,125 s each on 16 vCPUs (Intel Xeon)."]}